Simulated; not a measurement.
{"formula": "CoSn", "space_group": "P6/mmm", "property": "dilute substitutional solute", "of": {"solute": "Si"}, "method": {"name": "r²SCAN supercell, relaxed in a fixed cell and corrected for its strain", "program": "dft", "known_error": "In pure non-magnetic metals, plain r²SCAN missed 22 measured heats of solution by 0.13 eV on average and up to 0.5, 32 changes of volume by 0.6 Å³ and up to 3.8, with transition metals' the worst, and 18 bindings with a vacancy by 0.07 eV and up to 0.2, and all three heats at saturation were 0.3 to 0.7 eV too high; no compound was checked; no magnet was checked in this functional."}, "notes": ["One atom of Si took the place of one of Sn or Co in an antiferromagnetic supercell of 48 atoms that repeats every 10.0 Å, and the atoms were relaxed in the fixed cell. Each of four unlike sites was calculated.", "An element's sites are numbered in the order in which the structure lists them.", "The values leave out spin–orbit coupling.", "The remaining notes are on the crystal's structure and ground state.", "r²SCAN puts the magnetic metals Cr, Fe and Co too low in energy beside many of their compounds, so one that has been made can seem unstable, most of all where that element is among its competing phases. r²SCAN puts grey tin, the reference for Sn, about 0.1 eV per atom too far below white tin, the metal (against the real difference in Mehl et al., arXiv:2010.07168). So a metal's formation energy can be about 0.1 eV too high for each Sn atom, as our fit to measured intermetallics also finds, with a wide scatter. That changes its energy above the hull only where elemental Sn is a competing phase.", "r²SCAN can give a metal moments that are too large, or that the real one lacks, and can choose the wrong order."], "caution": "Some of these results are doubtful; see the notes after them.", "values": {"replaces": "Sn", "site": ["Sn", "2d", "1/3", "2/3", 0.5], "heat_of_solution_from_its_element_eV": -0.2, "chemical_potential_of_the_replaced_atom_for_that_heat_from_its_element_eV": 0.0, "heat_of_solution_at_saturation_eV": 0.76, "change_of_volume_Å3_per_solute_atom": -10.1}, "structure": {"cell": {"a": 5.256, "c": 4.291}, "sites": [["Co", "3f", 0.5, 0, 0], ["Sn", "1a", 0, 0, 0], ["Sn", "2d", "1/3", "2/3", 0.5]], "relaxed_in": "r²SCAN", "starting_structure": "a calculated one from the Materials Project"}, "ground_state": {"method": "r²SCAN", "program": "dft", "energy_above_hull_meV_per_atom": 52, "magnetic_order": "antiferromagnetic"}, "notes_on_the_results": {"notes": ["Its heat of solution on Sn2 is −0.20 eV, counted from Si (space group Fd-3m), so dissolving it gives off heat. By these energies the host lies above a mixture of other phases, and so can't grow in equilibrium. The conditions that those would set stand in for its growth, with a chemical potential, counted from the element at 0 K, of 0.00 eV for Sn. The heat would be 0.17 eV on Sn1, 1.05 eV on Co and 1.35 eV on Co. At saturation the heat on Sn2 is 0.76 eV, with chemical potentials, counted from the elements at 0 K, of −0.96 eV for Si and 0.00 eV for Sn, in equilibrium with elemental Co, elemental Sn and solid Co₃Si (structure by analogy). That heat depends on how stable solid Co₃Si really is, for which only a predicted structure was used. The higher the heat at saturation, the less dissolves. The host lies 52 meV per atom above its competing phases of other formulas, and is taken as level with them for the chemical potentials, which is a convention: setting them by the host and some of those phases could move a heat by many times that much.", "With the Si on Sn2, relaxing moves the nearest atoms: 6 Co by 0.14 Å inwards; 3 Sn by 0.03 Å inwards. The Si stays on the site, and as nearest neighbours has 6 Co at 2.49 Å and 3 Sn at 2.99 to 3.03 Å. By the cell's stress and the host's bulk modulus, each atom of Si would shrink the crystal by 10.1 Å³, or 59% of a mean atom's volume. For the fixed cell's strain, 0.03 eV has been taken off its energy there. The Si has next to no moment.", "On Sn1 the Si would change the volume by −8.4 Å³, and has 6 Co at 2.32 to 2.56 Å. On Co it would change the volume by +0.8 Å³, and has 4 Co at 2.41 Å and 6 Sn at 2.74 Å.", "With the Si on Co, a check fails. It changes the moments of atoms over 5.0 Å away by up to 0.3 μB, so the supercell has left the crystal's magnetic state. That bears only on a much dearer site's figure.", "No site between the atoms was calculated. Each cell was relaxed again after the Si had been pushed 0.3 Å off its place, so that no symmetry could hold it. That gained no more than 0.02 eV. A lower form may still have been missed. Zero-point motion and the entropy of vibrations are left out.", "The remaining notes are on the crystal's structure and ground state.", "A non-collinear magnetic order, of which none was calculated, is likely to be lower.", "In its magnetic order, a distortion strains the crystal by up to 1.7% and shifts atoms by up to 0.02 Å, which is averaged out in the structure that is given."]}, "run_times": {"this_property": ["Choice of a supercell: 4 s on 16 vCPUs (Intel Xeon).", "r²SCAN single point (12 atoms, 864 k-points, spin-polarised): 44 s on 16 vCPUs (AMD EPYC).", "r²SCAN single point, 6 runs (spin-polarised): from 31 s (12 atoms, 864 k-points) to 7.4 min (48 atoms, 6×6×6 k-mesh) on 16 vCPUs (AMD EPYC), summing to 22 min.", "r²SCAN relaxation in a fixed cell, 12 runs (48 atoms, 3×3×3 k-mesh, spin-polarised): from 53 s to 5.4 min (both of those: 7 steps) on 16 vCPUs (AMD EPYC), summing to 30 min.", "Together these used 14 vCPU-hours.", "Its runs, timed or not, include those on the perfect crystal, but not any shared ones behind its elements' energies and its competing phases."]}}